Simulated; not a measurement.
{"formula": "La2CoPd3As4", "space_group": "P-4m2", "property": "relaxed structure and formation energy", "method": {"name": "r²SCAN", "program": "dft", "known_error": "On magnetic metals in our tests, it missed measured formation enthalpies by 0.08 eV per atom and volumes by 2% on average. Its competing phases and elements may have used any of our builds. Put on one zero, their energies agreed within 0.13 meV per atom in nine of ten, but about one magnetic run in fifty ended in another state."}, "notes": ["A learned potential took the relaxation's first steps, and DFT finished it. No distortion of lower symmetry was looked for, except any that an order of spins or orbitals brings, so the crystal may be unstable against one.", "The hull is built from a list of measured and predicted phases of these elements, in the same method. Most of those were relaxed by a learned potential and then loosely by DFT, which in a few left the potential's cell as it was.", "In our tests the cohesive energies of 22 transition metals missed by 0.4 eV per atom on average, and a compound carries its elements' errors in proportion.", "The states at the Fermi level are averaged over about 0.1 eV.", "A label such as Pd1 counts that element's sites, in the structure's order.", "Our list of phases has no other structure of this formula, so none was compared.", "r²SCAN puts the magnetic metals Cr, Fe and Co too low in energy beside many of their compounds, so one that has been made can seem unstable, most of all where that element is among its competing phases. In our tests, the formation energies of CoSb, Co₂P, Zr₂Co, HfCo₂, FeGe, FeSi and Cr₃Si lay about 0.1 to 0.2 eV per atom above measured ones, but those of Pt's alloys with Cr or Fe (CrPt₃, FePt, FePt₃ and Fe₃Pt) lay about as far below.", "r²SCAN can give a metal moments that are too large, or that the real one lacks, and can choose the wrong order."], "caution": "Some of these results are doubtful; see the notes after them.", "structure": {"cell": {"a": 4.4, "c": 9.956}, "sites": [["La", "2g", 0, 0.5, 0.247], ["Co", "1a", 0, 0, 0], ["Pd", "1b", 0.5, 0.5, 0], ["Pd", "2g", 0, 0.5, 0.6214], ["As", "1c", 0.5, 0.5, 0.5], ["As", "1d", 0, 0, 0.5], ["As", "2g", 0, 0.5, 0.8724]], "relaxed_in": "r²SCAN", "before_relaxation": {"source": "a calculated one from the Alexandria database", "space_group": "P-4m2", "cell": {"a": 4.389, "c": 10.074}, "sites": [["La", "2g", 0, 0.5, 0.2461], ["Co", "1a", 0, 0, 0], ["Pd", "1b", 0.5, 0.5, 0], ["Pd", "2g", 0, 0.5, 0.6255], ["As", "1c", 0.5, 0.5, 0.5], ["As", "1d", 0, 0, 0.5], ["As", "2g", 0, 0.5, 0.8741]]}}, "values": {"formation_energy_eV_per_atom": -0.924, "energy_above_hull_meV_per_atom": 48, "cohesive_energy_eV_per_atom": 4.56, "band_gap_eV": 0.0, "states_at_fermi_level_per_eV_per_atom": 0.26, "unenhanced_sommerfeld_coefficient_mJ_per_K2_per_mol_of_atoms": 0.61, "density_g_per_cm3": 8.23, "volume_Å3_per_atom": 19.27, "magnetic_order": "antiferromagnetic", "kind_of_order_is_decided_in_this_method": false, "net_moment_μB_per_formula_unit": 0.0, "dimensions_of_bonding": 3, "is_polar": false, "nearest_neighbours_Å": {"Pd–As": 2.5, "Co–As": 2.54, "La–Co": 3.3}, "neighbours": {"La": "2 Co at 3.30 Å, 6 Pd (2 at 3.30 and 4 at 3.38 Å) and 8 As (4 at 3.33 and 4 at 3.34 Å) [1 more As at 3.73 Å]", "Co": "4 As at 2.54 Å, 4 Pd at 3.11 Å and 4 La at 3.30 Å [CoAs₄ tetrahedron, angles 104 to 120°]", "Pd1": "4 As at 2.54 Å, 4 Co at 3.11 Å and 4 La at 3.30 Å [PdAs₄ tetrahedron, angles 104 to 120°]", "Pd2": "5 As (1 at 2.50 and 4 at 2.51 Å) and 4 La at 3.38 Å [distorted PdAs₅ square pyramid]", "As1 and As2": "4 Pd at 2.51 Å and 4 La at 3.34 Å", "As3": "3 Pd (1 at 2.50 and 2 at 2.54 Å), 2 Co at 2.54 Å and 4 La at 3.33 Å"}, "shortest_distances_of_other_pairs_Å": {"Pd–Pd": 3.94}, "lowest_mixture_of_other_formulas": [{"formula": "LaPd2As2", "space_group": "P4/nmm", "share_of_atoms": 0.5, "formation_energy_eV_per_atom": -1.013, "structure_is_by_analogy": true}, {"formula": "LaCoPdAs2", "space_group": "P4/nmm", "share_of_atoms": 0.5, "formation_energy_eV_per_atom": -0.931, "structure_is_by_analogy": true}], "energy_above_that_mixture_meV_per_atom": 48}, "notes_on_the_results": {"notes": ["Through its 8 As, La shares faces with 4 La and 5 Pd, edges with 4 La, 2 Co and 2 Pd, and corners with 4 La, 4 Co and 8 Pd. Through its 4 As, Co shares edges with 4 La and 4 Pd, and corners with 8 La, 4 Co (Co–As–Co 120°) and 4 Pd. Through its 4 As, Pd1 shares edges with 4 La and 4 Co, and corners with 8 La and 8 Pd (Pd–As–Pd 120°). Through its 5 As, Pd2 shares faces with 5 La, edges with 4 Pd, and corners with 4 La, 2 Co and 6 Pd (Pd–As–Pd 120 to 122°).", "The formation energy is relative to double hcp La, ferromagnetic fcc Co (lower in r²SCAN than its usual form), fcc Pd (ferromagnetic in r²SCAN, unlike the real metal; the moments lower that metal by about 10 meV per Pd atom) and black As (not its usual form).", "The magnetic order is undecided, since the lowest states are too close to rank with confidence.", "Its electrons could fill whole bands, but these overlap the next by at least 1.90 eV."]}, "run_times": {"relaxation_and_ground_state": ["The learned potential PET-OMat, first guess at the structure, which DFT may not use (10 atoms): 10 s on 4 vCPUs (AMD EPYC).", "r²SCAN single point, 6 runs (10 atoms): from 15 s (192 k-points, light settings) to 56 s (256 k-points, spin-polarised, light settings) on 4 vCPUs (Intel Xeon), summing to 3.6 min.", "r²SCAN single point, 10 runs (spin-polarised): from 22 s (20 atoms, 98 k-points, light settings) to 91 s (20 atoms, 256 k-points) on 16 vCPUs, summing to 6.2 min.", "r²SCAN relaxation (10 atoms, 196 k-points, spin-polarised, 6 steps): 20 s on 16 vCPUs (AMD EPYC).", "r²SCAN single point with band energies (20 atoms, 256 k-points, bands at 77 k-points, spin-polarised): 74 s on 16 vCPUs (AMD EPYC).", "Together these used 2.3 vCPU-hours."]}}